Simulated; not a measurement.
{"series": "Fluorite oxides with 2 Si on cation sites, in a cell of 32 formula units, as a (001) film at -1% strain", "what_changes": "the host", "about": "These values are gathered from the members' own records, and the series may have further members that aren't given here. A pair of members is compared in the methods that have both. The methods disagree on it if two put it in opposite orders, each by more than any stated margin, and it's otherwise too close to tell if one is within that margin. Signs are counted likewise. A percentage is null where the mean size is within the margin. Agreement between methods doesn't show that they're right.", "quantities": [{"quantity": "the monoclinic (P2₁/c) phase's energy over that of the polar phase in the film's named orientation, in meV per formula unit"}, {"quantity": "the tetragonal (P4₂/nmc) phase's energy over that of the polar phase in the film's named orientation, in meV per formula unit"}, {"quantity": "the best-oriented polar phase's energy over that of the polar phase in the film's named orientation, in meV per formula unit"}, {"quantity": "the polar phase's gap, in eV", "methods_and_checks": ["DFT, from structures that the learned potential PET-MAD proposed. Each semilocal functional has its own relaxations, and any other method is a single point on those of r²SCAN+rVV10. A film is a bulk cell, strained from its own composition's stress-free polar phase. The gap counts a defect's level. The nearest checks against measurements follow. The HSE06 gap, against a film of Hf0.5Zr0.5O2: 6% too high on 1 value (mark 10%). This met our marks."], "members": [{"member": "Hf0.5Zr0.5O2", "note": "No value, as the polar phase distorted past our own limits for counting it as that phase, or changed its variant."}, {"member": "HfO2"}, {"member": "ZrO2", "note": "The polar phase isn't kept in r²SCAN."}], "agreement": {"margin": 0.03, "all methods": {"on_each_member's_sign": {"agree": 2, "disagree": 0}, "on_each_pair's_order": {"agree": 1, "disagree": 0}}}}, {"quantity": "the barrier to uniform reversal by the tetragonal structure, in meV per formula unit"}, {"quantity": "the barrier to uniform reversal across the cation planes, in meV per formula unit"}, {"quantity": "the barrier on the lowest free path found, in meV per formula unit"}, {"quantity": "the polarisation that reverses by the tetragonal structure, in μC/cm²", "methods_and_checks": ["DFT, from structures that the learned potential PET-MAD proposed. Each semilocal functional has its own relaxations, and any other method is a single point on those of r²SCAN+rVV10. A film is a bulk cell, strained from its own composition's stress-free polar phase. The nearest checks against measurements follow, for r²SCAN+rVV10. The polarisation by the tetragonal route, against spontaneous ones inferred from Y-doped HfO2 films: 12% off on 3 values (mark 20%). This met our marks. That polarisation, against √3 times the remanent one of (111) HfO2 films with Ce, Y or Zr: 2.1 times as large on 5 values (mark 20%); the changes are 46% off; 2 of 2 go the right way. This missed our marks. A remanent value counts only the part of a film that is polar and switches."], "members": [{"member": "Hf0.5Zr0.5O2", "note": "No value, as the polar phase distorted past our own limits for counting it as that phase, or changed its variant."}, {"member": "HfO2"}, {"member": "ZrO2", "note": "The polar phase isn't kept in r²SCAN."}], "agreement": {"margin": 0.3, "all methods": {"on_each_member's_sign": {"agree": 2, "disagree": 0}, "on_each_pair's_order": {"agree": 0, "disagree": 0, "too_close_to_tell": 1}}}}, {"quantity": "the polarisation that reverses across the cation planes, in μC/cm²", "methods_and_checks": ["DFT, from structures that the learned potential PET-MAD proposed. Each semilocal functional has its own relaxations, and any other method is a single point on those of r²SCAN+rVV10. A film is a bulk cell, strained from its own composition's stress-free polar phase. The nearest checks against measurements follow, for r²SCAN+rVV10. The polarisation by the tetragonal route, against spontaneous ones inferred from Y-doped HfO2 films: 12% off on 3 values (mark 20%). This met our marks. That polarisation, against √3 times the remanent one of (111) HfO2 films with Ce, Y or Zr: 2.1 times as large on 5 values (mark 20%); the changes are 46% off; 2 of 2 go the right way. This missed our marks. A remanent value counts only the part of a film that is polar and switches."], "members": [{"member": "Hf0.5Zr0.5O2", "note": "No value, as the polar phase distorted past our own limits for counting it as that phase, or changed its variant."}, {"member": "HfO2"}, {"member": "ZrO2", "note": "The polar phase isn't kept in r²SCAN."}], "agreement": {"margin": 0.3, "all methods": {"on_each_member's_sign": {"agree": 2, "disagree": 0}, "on_each_pair's_order": {"agree": 1, "disagree": 0}}}}]}